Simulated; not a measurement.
{"formula": "MnB4", "space_group": "Pnnm", "property": "electric field gradients and quadrupole couplings", "method": {"name": "r²SCAN", "program": "dft", "known_error": "In our tests on 74 crystals, none a known magnet or with a U, 83 quadrupole couplings lay typically 10% from the measured ones, but small ones can be far off, and in four salts with nearly degenerate d orbitals Fe's Mössbauer splittings were mostly 1.6 to 3 times too large."}, "notes": ["The gradients are for atoms at rest. Vzz is the tensor's principal value of largest size. A coupling is the size of eQVzz/h, for the isotope's tabulated quadrupole moment Q (Stone, IAEA, INDC(NDS)-0833, 2021). A site's number counts its element's sites in the structure's order.", "The gradients are those of the magnetic state, whose order, uneven filling of the orbitals or slight distortion can give a site a gradient or an asymmetry that the structure's symmetry forbids. Where it makes a site's atoms differ, the largest is given. An NQR line leaves out the hyperfine field of that order, which would split it.", "The remaining notes are on the crystal's structure and ground state.", "r²SCAN can give a metal moments that are too large, or that the real one lacks, and can choose the wrong order."], "caution": "Some of these results are doubtful; see the notes after them.", "values": {"sites": {"Mn": {"Vzz_1e21_V_per_m2": -3.43, "asymmetry": 0.11, "isotope": "55Mn", "quadrupole_coupling_size_MHz": 27.4, "highest_NQR_line_MHz": 8.19}, "B1": {"Vzz_1e21_V_per_m2": -0.84, "asymmetry": 0.68, "Vzz_axis": "towards a neighbouring B", "isotope": "11B", "quadrupole_coupling_size_MHz": 0.82, "highest_NQR_line_MHz": 0.44}, "B2": {"Vzz_1e21_V_per_m2": 0.89, "asymmetry": 0.98, "isotope": "11B", "quadrupole_coupling_size_MHz": 0.877, "highest_NQR_line_MHz": 0.504}}}, "structure": {"cell": {"a": 4.594, "b": 5.336, "c": 2.938}, "sites": [["Mn", "2a", 0, 0, 0], ["B", "4g", 0.1666, 0.3691, 0], ["B", "4g", 0.2345, 0.6835, 0]], "relaxed_in": "r²SCAN", "starting_structure": "a calculated one from the Materials Project"}, "ground_state": {"method": "r²SCAN", "program": "dft", "energy_above_hull_meV_per_atom": 0, "magnetic_order": "antiferromagnetic"}, "notes_on_the_results": {"notes": ["By Löwdin's projections, B1's p orbital along the axis of Vzz holds 0.91 electrons, and the two across it 0.77 each on average; B2's p orbital along the axis of Vzz holds 0.72 electrons, and the two across it 0.86 each on average. These counts move charge from anions to cations, so they compare only between sites with like neighbours, and to about 0.03 electron. So small an imbalance says little about the gradient.", "At Mn, a coarser mesh of k-points may change the gradient by up to a quarter, or by 0.04 × 10²¹ V/m² where it is small.", "Where the asymmetry is near 1, Vzz's sign and axis say little.", "The remaining notes are on the crystal's structure and ground state.", "The crystal's relaxation began in space group P2_1/c with 20 atoms in the primitive cell, and ended within 0.03 Å of the higher symmetry of space group Pnnm."]}, "run_times": {"this_property": ["r²SCAN single point with electric field gradients, 2 runs (20 atoms, spin-polarised): 55 s (600 k-points) and 67 s (1,440 k-points) on 16 vCPUs.", "r²SCAN single point (20 atoms, 600 k-points, spin-polarised): 54 s on 16 vCPUs (Intel Xeon).", "Together these used 47 vCPU-minutes."]}}